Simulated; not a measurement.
{"material": "amorphous SiO₂/largely crystalline HfO₂ with an oxide layer of 75% W and 25% Sr", "family": "dipole layers between amorphous silica and largely crystalline hafnia", "design": {"dopant": "W", "codopant": "Sr", "share": 25}, "added_cations_1e14_per_cm2": {"Sr": 1.81, "W": 5.44}, "method": "Learned potentials made this structure. NEP89 quenched the two films, and PET-MAD relaxed them, and then, with every mass set to 25 u, melted the middle of the stack at 5000 K, held it at 3200 K for 4.5 ps, cooled it to 1400 K in 9 ps and then to 100 K, and relaxed it. r²SCAN at 500 eV (PAW, Γ point, dipole correction) then relaxed it for up to 12 steps, towards 0.12 eV/Å. Atoms tagged 0 stayed where the potentials put them, and those tagged 2 moved as one body. The undoped stacks' and crystalline oxides' values were calculated beforehand in the DFT code, with the same PAW files. A threshold shift is the vacuum step of a blank, which is the same stack with a layer of HfO₂, less this stack's.", "check_against_measurements": "This method missed its check: for six elements, differences between mean shifts were 0.32 V off, where 0.25 was allowed and predicting no change gives 0.44. That supports a large change's direction, and not its size. The other quantities are unchecked. Measured with Sr alone, in other stacks: the most negative of five caps of unknown dose (Kirsch et al., Applied Physics Letters, 2008), whose shifts were 0.25 to 0.6 V in size (Sivasubramani et al., VLSI Symposium 2007). No measured shift was compared for W.", "limits": "There is no silicon channel, gate metal or fixed charge, and the layer was put at the interface by hand. The potentials have no explicit long-range electrostatics. PET-MAD's energies favour large dipoles more than r²SCAN's do, so it probably exaggerates differences between layers. The slab's free faces can set its gap. The melt's height is fixed by an assumed volume for each oxide, which the added thickness mostly repeats.", "note": "This is one small glass. Its step scatters from glass to glass by 0.6 to 1.2 V, depending on the layer, so only the mean of many is a prediction. A state's shares are as the DFT code divides it among the atoms, and another division would give other shares.", "zero_of_the_shifts": "The blank only adds HfO₂ to HfO₂, which should shift nothing, yet its vacuum step lies 0.26 ± 0.05 V from that of the stack with no layer, for an unknown cause. So the zero of these shifts is unsure by about that much, and those from the blank were mostly more negative than the measured ones.", "threshold_shift_of_all_cells_V": {"mean": -0.501, "standard_error": 0.077, "cells": 128, "mean_from_the_stack_with_no_layer": -0.236}, "r2SCAN": {"vacuum_step_hafnia_less_silica_eV": -0.486, "slab_gap_eV": 2.498, "highest_filled_state_shares": {"Si": 0.0, "O": 0.94, "Hf": 0.06, "W": 0.0, "Sr": 0.0}, "lowest_empty_state_shares": {"Si": 0.0, "O": 0.39, "Hf": 0.04, "W": 0.57, "Sr": 0.0}, "threshold_shift_V": -0.674, "largest_force_left_eV_per_angstrom": 0.464, "dopants": {"Sr": {"effective_coordination_number": 6.54, "oxygen_bond_angstrom": 2.632, "share_of_its_oxygens_on_Si": 0.07, "share_of_its_oxygens_on_Hf": 0.57}, "W": {"effective_coordination_number": 4.83, "oxygen_bond_angstrom": 1.853, "share_of_its_oxygens_on_Si": 0.0, "share_of_its_oxygens_on_Hf": 0.71}}, "Si_O_Si_bridges": 48, "oxygens_on_one_Si": 0, "O_O_bonds": 0}, "structure_from_the_learned_potentials": {"cell_angstrom": [10.5, 10.5, 31.0], "elements": "Si Si O O Si O Si O Si Si O O O O O O Si O O Si O O Si O O O O O Si O O O O Si O O Si Si O O Si O Si Si O O Si Si O O O O O O Si O O O O O O O Si O O Si O Si Si O O Si O O O O O O Hf O Hf O O O Hf O O O O O O O Hf O O Hf O O O Hf O Hf Hf Hf Hf O Hf O Hf Hf O Hf O O O O O Hf O O Hf Hf O O Hf Hf O O O O O O O O O Hf Hf O O O Hf O Hf Hf W O W O O O O O W W W O O O O O O O Sr O O W O O O Sr O O", "tags": "0101000011100001110111100100111111100110000111000101011000111001111011102221111221112111112212221111212212212112212121122121211112111222112111121111111111111111111111111111", "positions_angstrom": [[4.026, 0.804, 6.265], [8.023, 3.729, 11.889], [7.85, 9.579, 5.419], [7.729, 6.757, 9.998], [6.425, 9.243, 6.177], [7.815, 1.216, 8.633], [9.622, 6.257, 6.094], [5.628, 2.714, 8.913], [4.749, 7.79, 10.925], [2.738, 2.586, 10.62], [1.166, 5.491, 11.797], [0.784, 2.546, 5.574], [5.471, 4.987, 5.626], [0.204, 5.222, 5.394], [9.85, 6.064, 7.713], [5.274, 7.626, 9.387], [6.922, 2.098, 9.638], [1.756, 10.109, 9.823], [6.724, 6.075, 7.686], [6.375, 6.45, 9.172], [10.376, 4.382, 9.831], [3.601, 3.908, 10.323], [0.394, 4.128, 11.359], [9.876, 7.841, 5.748], [8.093, 5.905, 5.585], [4.464, 9.359, 11.153], [2.8, 4.302, 5.514], [1.184, 4.244, 7.587], [7.508, 6.808, 11.616], [6.398, 1.089, 10.787], [1.522, 6.306, 9.312], [2.228, 2.081, 9.189], [7.203, 2.586, 12.786], [4.743, 4.047, 9.189], [5.71, 5.14, 9.84], [3.598, 0.368, 7.799], [8.024, 10.09, 8.543], [1.855, 6.646, 10.877], [5.988, 7.32, 11.867], [4.524, 2.376, 6.109], [1.084, 0.961, 5.878], [5.212, 10.276, 5.793], [9.383, 9.387, 5.989], [8.752, 9.504, 11.619], [9.612, 3.626, 12.206], [3.709, 1.491, 11.259], [1.238, 4.073, 5.975], [2.177, 0.593, 8.587], [4.113, 4.438, 7.766], [2.373, 1.429, 18.13], [6.049, 7.687, 5.778], [3.436, 6.866, 11.141], [2.629, 0.649, 5.397], [8.291, 9.594, 10.069], [6.637, 1.081, 12.378], [6.734, 9.429, 7.779], [9.28, 9.691, 7.594], [1.032, 0.646, 7.465], [7.777, 3.272, 10.347], [1.461, 2.919, 11.533], [1.148, 8.03, 11.29], [10.432, 10.447, 5.296], [4.257, 4.004, 6.209], [7.895, 0.025, 12.629], [7.642, 5.28, 12.146], [1.302, 9.622, 11.325], [10.286, 10.081, 11.796], [0.467, 5.274, 8.607], [3.95, 0.106, 12.041], [8.537, 7.973, 12.141], [2.406, 10.147, 12.424], [6.55, 6.152, 6.092], [5.522, 9.743, 24.892], [7.988, 8.324, 23.549], [2.972, 9.866, 25.005], [5.806, 1.736, 19.264], [1.826, 3.754, 15.591], [0.336, 1.164, 23.054], [1.943, 8.199, 20.148], [10.495, 9.894, 25.048], [9.824, 1.32, 24.695], [9.073, 4.68, 17.258], [0.288, 8.026, 23.01], [8.845, 2.573, 21.843], [9.591, 4.657, 24.562], [8.272, 6.72, 18.608], [10.109, 4.766, 19.858], [2.664, 6.397, 21.084], [9.25, 9.668, 21.559], [0.115, 4.814, 22.803], [3.083, 6.524, 24.933], [8.012, 4.472, 23.378], [2.009, 1.098, 20.219], [0.587, 2.983, 24.842], [8.457, 6.35, 25.023], [6.743, 9.928, 23.322], [7.713, 5.8, 14.8], [3.795, 3.827, 18.84], [5.256, 5.468, 22.727], [5.133, 7.143, 20.948], [5.552, 1.268, 23.086], [7.51, 4.161, 15.962], [4.227, 8.206, 24.444], [1.917, 2.979, 23.316], [5.443, 10.184, 19.957], [2.74, 8.233, 23.029], [1.628, 9.93, 23.399], [1.673, 9.875, 21.303], [4.279, 1.02, 24.696], [7.384, 8.57, 17.59], [5.127, 5.542, 19.835], [9.649, 7.999, 24.6], [0.397, 6.409, 24.904], [5.821, 7.232, 17.19], [2.817, 4.771, 23.088], [9.613, 3.729, 15.003], [5.804, 1.71, 25.704], [8.748, 0.947, 20.8], [2.413, 7.34, 18.291], [8.674, 2.929, 25.404], [6.953, 6.298, 23.506], [3.286, 4.46, 20.681], [8.062, 0.84, 23.974], [1.987, 2.954, 21.169], [4.346, 4.907, 24.598], [6.871, 1.348, 17.387], [6.029, 9.997, 18.021], [4.024, 8.572, 20.157], [2.094, 7.302, 15.622], [3.503, 2.984, 24.767], [5.503, 8.216, 22.715], [8.868, 9.216, 18.924], [7.292, 4.054, 20.215], [5.575, 6.736, 24.88], [2.757, 1.115, 23.175], [1.71, 6.434, 23.335], [8.894, 4.469, 21.402], [7.525, 8.219, 15.644], [6.035, 4.262, 25.384], [6.871, 0.076, 21.288], [10.011, 0.168, 18.031], [1.224, 9.533, 18.737], [8.715, 8.081, 20.62], [6.864, 2.777, 24.464], [3.215, 0.815, 16.643], [8.292, 1.347, 18.852], [0.269, 3.674, 16.369], [5.009, 7.417, 14.371], [8.308, 10.422, 16.755], [3.222, 9.505, 16.772], [4.877, 1.438, 16.499], [6.611, 8.213, 20.089], [6.248, 6.834, 15.414], [1.606, 8.347, 16.915], [5.712, 3.569, 19.483], [0.015, 7.248, 20.004], [8.0, 6.392, 21.65], [0.022, 1.117, 19.797], [5.632, 5.024, 15.81], [10.497, 7.325, 17.345], [5.233, 0.525, 13.02], [3.865, 0.665, 20.422], [9.39, 0.881, 14.751], [7.509, 2.204, 15.65], [0.929, 4.934, 17.658], [9.916, 5.969, 18.468], [2.345, 1.163, 15.204], [10.457, 1.976, 16.909], [6.53, 3.534, 17.725], [3.408, 5.377, 16.85], [4.85, 3.328, 21.132], [0.469, 9.728, 16.325]]}, "structure_after_r2SCAN": {"cell_angstrom": [10.5, 10.5, 31.0], "elements": "Si Si O O Si O Si O Si Si O O O O O O Si O O Si O O Si O O O O O Si O O O O Si O O Si Si O O Si O Si Si O O Si Si O O O O O O Si O O O O O O O Si O O Si O Si Si O O Si O O O O O O Hf O Hf O O O Hf O O O O O O O Hf O O Hf O O O Hf O Hf Hf Hf Hf O Hf O Hf Hf O Hf O O O O O Hf O O Hf Hf O O Hf Hf O O O O O O O O O Hf Hf O O O Hf O Hf Hf W O W O O O O O W W W O O O O O O O Sr O O W O O O Sr O O", "tags": "0101000011100001110111100100111111100110000111000101011000111001111011102221111221112111112212221111212212212112212121122121211112111222112111121111111111111111111111111111", "positions_angstrom": [[4.026, 0.804, 6.265], [8.008, 3.752, 11.894], [7.85, 9.579, 5.419], [7.708, 6.692, 10.068], [6.425, 9.243, 6.177], [7.815, 1.216, 8.633], [9.622, 6.257, 6.094], [5.628, 2.714, 8.913], [4.748, 7.81, 10.932], [2.725, 2.553, 10.65], [1.182, 5.49, 11.796], [0.784, 2.546, 5.574], [5.471, 4.987, 5.626], [0.204, 5.222, 5.394], [9.85, 6.064, 7.713], [5.301, 7.621, 9.406], [6.924, 2.107, 9.632], [1.781, 10.091, 9.806], [6.724, 6.075, 7.686], [6.379, 6.427, 9.191], [10.364, 4.393, 9.84], [3.594, 3.871, 10.338], [0.39, 4.138, 11.366], [9.876, 7.841, 5.748], [8.093, 5.905, 5.585], [4.467, 9.384, 11.117], [2.8, 4.302, 5.514], [1.184, 4.244, 7.587], [7.471, 6.809, 11.686], [6.372, 1.115, 10.768], [1.534, 6.288, 9.306], [2.227, 2.071, 9.203], [7.256, 2.549, 12.803], [4.722, 4.03, 9.196], [5.686, 5.126, 9.839], [3.598, 0.368, 7.799], [8.024, 10.09, 8.543], [1.863, 6.647, 10.869], [5.947, 7.318, 11.915], [4.524, 2.376, 6.109], [1.084, 0.961, 5.878], [5.212, 10.276, 5.793], [9.383, 9.387, 5.989], [8.748, 9.494, 11.605], [9.597, 3.683, 12.248], [3.658, 1.454, 11.318], [1.238, 4.073, 5.975], [2.177, 0.593, 8.587], [4.113, 4.438, 7.766], [1.162, 2.86, 18.273], [6.049, 7.687, 5.778], [3.44, 6.872, 11.126], [2.629, 0.649, 5.397], [8.244, 9.562, 10.057], [6.631, 1.047, 12.342], [6.734, 9.429, 7.779], [9.28, 9.691, 7.594], [1.032, 0.646, 7.465], [7.772, 3.284, 10.365], [1.427, 2.909, 11.532], [1.143, 8.023, 11.26], [10.432, 10.447, 5.296], [4.257, 4.004, 6.209], [7.862, 0.003, 12.568], [7.582, 5.272, 12.238], [1.292, 9.617, 11.304], [10.268, 10.077, 11.676], [0.467, 5.274, 8.607], [3.935, 0.054, 12.1], [8.526, 7.968, 12.147], [2.376, 10.114, 12.43], [6.55, 6.152, 6.092], [4.526, 11.08, 25.052], [6.992, 9.661, 23.709], [1.977, 11.204, 25.165], [4.799, 3.049, 19.414], [0.976, 5.116, 15.967], [-0.653, 2.517, 23.217], [1.022, 9.534, 20.348], [9.5, 11.231, 25.208], [8.828, 2.657, 24.855], [8.11, 6.1, 17.316], [-0.733, 9.362, 23.155], [7.78, 3.903, 21.978], [8.595, 5.994, 24.722], [7.25, 8.106, 18.608], [8.93, 6.149, 19.984], [1.373, 7.676, 21.269], [8.173, 11.034, 21.692], [-0.933, 6.151, 22.95], [2.088, 7.861, 25.092], [7.016, 5.809, 23.538], [0.934, 2.435, 20.4], [-0.408, 4.32, 25.001], [7.461, 7.687, 25.183], [5.748, 11.265, 23.482], [6.83, 7.023, 14.704], [2.745, 5.141, 18.968], [4.28, 6.778, 22.876], [4.408, 8.416, 21.105], [4.556, 2.605, 23.246], [6.538, 5.53, 16.089], [3.231, 9.543, 24.603], [0.921, 4.316, 23.476], [4.424, 11.43, 19.996], [1.744, 9.57, 23.189], [0.633, 11.267, 23.558], [0.69, 11.212, 21.482], [3.283, 2.357, 24.856], [6.443, 9.944, 17.574], [3.992, 6.886, 19.967], [8.653, 9.336, 24.76], [-0.599, 7.746, 25.064], [4.832, 8.774, 16.945], [1.822, 6.108, 23.248], [8.824, 5.079, 15.106], [4.809, 3.047, 25.863], [7.629, 2.296, 20.914], [1.499, 8.765, 18.469], [7.679, 4.266, 25.564], [5.957, 7.635, 23.665], [2.206, 5.835, 20.808], [7.067, 2.177, 24.134], [0.972, 4.293, 21.322], [3.351, 6.244, 24.757], [5.853, 2.722, 17.484], [5.076, 11.35, 18.089], [3.109, 9.77, 20.45], [1.202, 8.78, 15.814], [2.508, 4.321, 24.926], [4.537, 9.523, 22.89], [7.848, 10.59, 19.032], [6.17, 5.381, 20.399], [4.58, 8.073, 25.039], [1.761, 2.452, 23.334], [0.715, 7.771, 23.494], [7.783, 5.792, 21.555], [6.832, 9.467, 15.658], [5.04, 5.6, 25.543], [5.77, 1.384, 21.409], [9.011, 1.545, 18.203], [0.196, 10.877, 18.94], [7.723, 9.458, 20.715], [5.869, 4.114, 24.624], [2.113, 2.296, 16.837], [7.263, 2.716, 18.955], [-0.667, 5.075, 16.569], [4.516, 8.791, 13.955], [7.315, 11.792, 16.835], [2.212, 10.998, 17.033], [3.803, 2.883, 16.71], [5.671, 9.565, 20.086], [5.499, 8.216, 15.253], [0.626, 9.769, 17.124], [4.615, 4.851, 19.611], [-1.004, 8.618, 20.098], [6.793, 7.77, 21.717], [-1.041, 2.429, 20.002], [4.742, 6.514, 15.854], [9.523, 8.749, 17.475], [5.232, 0.579, 13.022], [2.727, 1.813, 20.127], [8.671, 2.29, 14.972], [6.553, 3.609, 15.774], [-0.077, 6.377, 17.887], [8.918, 7.378, 18.601], [1.238, 2.531, 15.364], [9.383, 3.411, 17.13], [5.469, 4.924, 17.852], [2.625, 6.894, 17.08], [3.745, 4.646, 21.247], [-0.499, 11.154, 16.507]]}, "run_times": ["melt and quench of 2 cells with the learned potential PET-MAD, 64 runs (172 atoms): 2,326 to 5,954 s each on 4 vCPUs (AMD EPYC, Intel Xeon).", "r²SCAN relaxation, 128 runs (172 atoms): 147 to 1,812 s each on 16 vCPUs (AMD EPYC, Intel Xeon).", "HSE06 single point, 4 runs (172 atoms): 486 to 867 s each on 16 vCPUs (AMD EPYC, Intel Xeon)."]}